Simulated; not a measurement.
{"formula": "Y8CuGa2", "space_group": "C2/m", "property": "relaxed structure and formation energy", "method": {"name": "r²SCAN", "program": "dft", "known_error": "On alloys and other crystals with few anions or none in our tests, it missed measured formation enthalpies by 0.05 eV per atom and volumes by 1.5% on average. Its competing phases and elements may have used any of our builds. Put on one zero, their energies agreed within 0.13 meV per atom in nine of ten, but about one magnetic run in fifty ended in another state."}, "notes": ["A learned potential took the relaxation's first steps, and DFT finished it. No distortion of lower symmetry was looked for, except any that an order of spins or orbitals brings, so the crystal may be unstable against one.", "In our tests the cohesive energies of 22 transition metals missed by 0.4 eV per atom on average, and a compound carries its elements' errors in proportion.", "The states at the Fermi level are averaged over about 0.1 eV.", "A label such as Y1 counts that element's sites, in the structure's order.", "The formation energy is relative to hcp Y (ferromagnetic in r²SCAN, unlike the real metal; the moments lower that metal by about 40 meV per Y atom), fcc Cu and α-Ga.", "Our list of phases has no other structure of this formula, so none was compared."], "structure": {"cell": {"a": 18.535, "b": 4.935, "c": 6.689, "beta": 103.63}, "sites": [["Y", "4i", 0.091, 0, 0.4584], ["Y", "4i", 0.1574, 0, 0.9774], ["Y", "4i", 0.2914, 0, 0.6802], ["Y", "4i", 0.4743, 0, 0.215], ["Cu", "2a", 0, 0, 0], ["Ga", "4i", 0.3142, 0, 0.2541]], "relaxed_in": "r²SCAN", "before_relaxation": {"source": "a calculated one from the Alexandria database", "space_group": "C2/m", "cell": {"a": 18.413, "b": 4.979, "c": 6.662, "beta": 102.65}, "sites": [["Y", "4i", 0.0916, 0, 0.46], ["Y", "4i", 0.1557, 0, 0.9764], ["Y", "4i", 0.2925, 0, 0.6841], ["Y", "4i", 0.4762, 0, 0.2218], ["Cu", "2a", 0, 0, 0], ["Ga", "4i", 0.3121, 0, 0.2474]]}}, "values": {"formation_energy_eV_per_atom": -0.267, "energy_above_hull_meV_per_atom": 74, "cohesive_energy_eV_per_atom": 4.13, "band_gap_eV": 0.0, "states_at_fermi_level_per_eV_per_atom": 0.63, "unenhanced_sommerfeld_coefficient_mJ_per_K2_per_mol_of_atoms": 1.48, "density_g_per_cm3": 5.11, "volume_Å3_per_atom": 27.03, "magnetic_order": "antiferromagnetic", "kind_of_order_is_decided_in_this_method": true, "net_moment_μB_per_formula_unit": 0.0, "dimensions_of_bonding": 3, "is_polar": false, "nearest_neighbours_Å": {"Y–Cu": 2.95, "Y–Ga": 2.98}, "neighbours": {"Y1": "1 Cu at 3.13 Å, 2 Ga at 3.36 Å and 10 Y at 3.40 to 3.71 Å", "Y2": "1 Cu at 2.96 Å, 3 Ga (2 at 3.02 and 1 at 3.06 Å) and 7 Y at 3.35 to 3.71 Å", "Y3": "4 Ga (1 at 2.98, 2 at 3.24 and 1 at 3.76 Å) and 8 Y at 3.35 to 3.66 Å", "Y4": "2 Cu at 2.95 Å, 1 Ga at 3.04 Å and 8 Y at 3.24 to 3.71 Å", "Cu": "8 Y (4 at 2.95, 2 at 2.96 and 2 at 3.13 Å) [cube]", "Ga": "10 Y (9 at 2.98 to 3.36 and 1 at 3.76 Å)"}, "lowest_mixture_of_other_formulas": [{"formula": "Y3Ga2", "space_group": "I4/mcm", "share_of_atoms": 0.455, "formation_energy_eV_per_atom": -0.653, "structure_is_from": "the Materials Project"}, {"formula": "Y", "share_of_atoms": 0.364}, {"formula": "YCu", "space_group": "Pnma", "share_of_atoms": 0.182, "formation_energy_eV_per_atom": -0.242, "structure_is_from": "the Materials Project"}], "energy_above_that_mixture_meV_per_atom": 74}, "notes_on_the_results": {"notes": ["The hull is built from a list of measured and predicted phases of these elements, in the same method. Most of those were relaxed by a learned potential and then loosely by DFT, which in a few left the potential's cell as it was. Unlike the crystal, the competing phases and elements weren't searched for opposed orders of spins that no one atom holds, which could lower some of them.", "Each spin is spread over several atoms or lies between them. The spin density's absolute value adds up to 2.56 μB per formula unit, and the moments within atomic spheres, without their signs, to 0.96. The state that counts as parallel spins has a net moment of 1.47 μB per formula unit. DFT often gives a metal weak moments that the real one lacks, so this one's may not be real."]}, "run_times": {"relaxation_and_ground_state": ["The learned potential PET-MAD, first guess at the structure, which DFT may not use (11 atoms): 13 s on 4 vCPUs (AMD EPYC).", "r²SCAN single point, 2 runs (11 atoms): 18 s (120 k-points, light settings) and 48 s (36 k-points, spin-polarised) on 4 vCPUs (AMD EPYC).", "r²SCAN single point, 11 runs: from 12 s (11 atoms, 120 k-points, spin-polarised, light settings) to 49 s (11 atoms, 320 k-points, spin-polarised) on 16 vCPUs (AMD EPYC), summing to 4.0 min.", "r²SCAN relaxation, 2 runs (11 atoms): 13 s (128 k-points, 4 steps) and 86 s (144 k-points, spin-polarised, 9 steps) on 16 vCPUs (AMD EPYC).", "r²SCAN single point, 21 runs (spin-polarised): from 50 s (11 atoms, 64 k-points, light settings) to 11 min (22 atoms, 160 k-points) on 4 vCPUs (Intel Xeon), summing to 78 min.", "r²SCAN single point, 2 runs (22 atoms, 384 k-points, spin-polarised): 3.0 to 6.1 min each on 16 vCPUs (Intel Xeon).", "r²SCAN relaxation (22 atoms, 160 k-points, spin-polarised, 6 steps): 7.8 min on 16 vCPUs (Intel Xeon).", "r²SCAN single point with band energies (22 atoms, 160 k-points, bands at 128 k-points, spin-polarised): 2.2 min on 16 vCPUs (Intel Xeon).", "Together these used 12 vCPU-hours."]}}